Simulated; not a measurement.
{"fragment": "N2O", "formula": "N2O", "covered_by": "Cl*, 8 in the cell, or 7.8 a nm²", "face": "Ir(111)", "about": "Part of a network of reactions for the thermal atomic layer deposition of Ir on itself. The slab was cut from the crystal at rev-vdW-DF2's lattice (a = 3.859 Å), and is 11.1 Å thick, with its lowest 67% of atoms held. In rev-vdW-DF2's tests of this slab with Cl, CO and an adatom, a finer k-mesh than the energies' moved an energy of adsorption by up to 0.02 eV (1.0%), a wider cell (where the site was the same) by 0.05 eV (2.3%), and more held layers by 0.06 eV (2.9%), where the percentages are of those energies' mean size.", "method": "Plane-wave PAW DFT in our DFT code. rev-vdW-DF2 made the structures and vibrations, from starts that learned potentials proposed, and r²SCAN+rVV10, optB88-vdW and RPBE are single points on those structures. optB88-vdW is close kin to rev-vdW-DF2, so their agreement shows little. RPBE has no dispersion, so it binds large fragments too weakly, to the slab and to each other. A star marks what is adsorbed. Energies are electronic, with no zero-point energy unless they say so. PET-MAD ran with D3 dispersion. The slab is Ir96, with its lowest 64 atoms held, in a cell of 1.03 nm² by 30 Å, with a dipole correction. Its k-mesh is 2×2 shifted for structures and 3×3 shifted for energies, which are extrapolated from a Gaussian smearing of 0.2 eV. Each energy had a search for lower electronic states. rev-vdW-DF2's also tested for a magnet, and the other methods have spin only where it found one. In a bond or a structure the slab's atoms are marked (s) and the layer's (l), and z is from the slab's highest atom under the layer alone. Atoms count as bonded within 1.22 times the sum of their covalent radii plus 0.1 Å, and hollows of different stacking aren't told apart. Wavenumbers are with the slab held still, so by the reduced mass the stretch of a bond to one of its atoms is too low, by up to about half where that atom is much the lighter. The layer is held still too, so the stretch of a heavy atom's bond to one of its light atoms can be several times too low. The layer's copies are spectators, and whatever the equation names is added to them. Every structure has that same count, which stay whole on the slab but are arranged anew, and its energy is taken against the layer alone, as its own search arranged it, which needn't be the lowest way. What is added can squeeze the spectators into the rest of a small cell, which can cost more than on a wide face at this coverage. Only a metal atom that is added, bare or in a complex, may bond to spectators, and not if one of its ligands is their like. Any other bond to one counts as another species, and so as another step. Whether such a layer would form, or last at a process's temperature, isn't tested here.", "the_layer_alone_in_rev-vdW-DF2": {"copies_by_their_bonds": {"Cl to 1 Ir": 4, "Cl to 3 Ir": 4}}, "known_errors": ["Against 9 binding energies of H, O and small molecules on Ru, Rh and Ir, derived from measurements, the mean absolute error was 0.33 eV (29% of the mean size) in rev-vdW-DF2, 0.49 (43%) in r²SCAN+rVV10, 0.33 (29%) in optB88-vdW and 0.29 (25%) in RPBE. In rev-vdW-DF2, all of them were too strong. RPBE's error is mostly that of NH₃ and two alkanes, which it binds too weakly or not at all. In rev-vdW-DF2, 7 differences between them of over 0.2 eV (0.61 on average) were 25% off, and 100% had the right sign. So rev-vdW-DF2 missed our pass mark (0.2 eV and 25%, with differences under 50% off and 85% right in sign). Trends between faces are barely tested. No measured case had a halogen, a precursor or a large ligand, or was on Mo or a compound.", "That check is of clean faces. Among spectators only two values were checked, water's binding among O on Ru and CO's barrier to burning among O on Rh (with 0.44 of a layer, against the measured 0.5), and the mean absolute error was 0.18 eV (20% of the mean size) in rev-vdW-DF2, 0.33 (37%) in r²SCAN+rVV10, 0.18 (21%) in optB88-vdW and 0.27 (30%) in RPBE. These are too few for a pass.", "A lower arrangement may exist. A fragment that is no step's reactant has seldom had such a start.", "Of 161 random states and tops on covered faces, a search twice as long from another seed found one lower by over 0.1 eV for 29 (18%), by 1.12 eV at most, and only a higher one for 25. It found one for 1 of the 2 that had none.", "In 14 random cases with no spin in the narrower cells, VASP's r²SCAN+rVV10 gave the saddles' heights over their two ends within 0.008 eV of this program's on average (1.0% of their mean size), and 0.04 eV at worst."], "search": "The learned potential PET-MAD relaxed 56 starts, and then 32 changes to the lowest. The starts brought the free molecule down onto the layer or into a hole in it, or took its poses from the clean face, so a lower form may lie behind a barrier. Some were set aside, as it broke up (2 starts). Another learned potential relaxed the lowest again. DFT relaxed 6 of the proposed structures.", "reaction": "N2O(g) → N2O*", "its_energy_eV": {"covered": {"rev-vdW-DF2": -0.17, "r²SCAN+rVV10": -0.22, "optB88-vdW": -0.23, "RPBE": 0.06, "range": "0.29 eV, 171% of their mean size (0.06 eV without RPBE)", "signs": "differ, but only by RPBE's"}, "clean": {"rev-vdW-DF2": -0.56, "r²SCAN+rVV10": -0.74, "optB88-vdW": -0.59, "RPBE": 0.26}}, "rise_from_the_clean_face_eV": {"rev-vdW-DF2": 0.39, "r²SCAN+rVV10": 0.52, "optB88-vdW": 0.36, "RPBE": -0.2, "range": "0.72 eV, 196% of their mean size (0.16 eV without RPBE)", "signs": "differ, but only by RPBE's"}, "entrance": {"about": "A rough estimate of what it costs to get through the layer. PET-MAD pressed the molecule through the layer onto the slab and lifted it off in several ways, and DFT relaxed only the highest point of the lowest one or two, with the height of its centre held and springs that keep its bonds from stretching far, which can raise it. A point whose layer then moved by over 0.8 Å is passed over, so the easiest way in may be lower. It lay 3.3 Å from the slab. That is no saddle, it includes any rearranging of the layer, and the factor has no entropy. The layer moved by up to 0.4 Å in that relaxation, so a point further in may lie higher.", "above_the_free_molecule_eV": {"rev-vdW-DF2": 0.17, "r²SCAN+rVV10": 0.1, "optB88-vdW": 0.09, "RPBE": 0.69, "range": "0.60 eV, 229% of their mean size (0.08 eV without RPBE)", "signs": "agree"}, "°C": [200, 300, 400], "log10_Boltzmann_factor": {"rev-vdW-DF2": [-1.8, -1.5, -1.3], "r²SCAN+rVV10": [-1.1, -0.9, -0.8], "optB88-vdW": [-1.0, -0.8, -0.7], "RPBE": [-7.4, -6.1, -5.2], "range": [6.4, 5.3, 4.5], "range_without_RPBE": [0.8, 0.7, 0.6]}}, "in_rev-vdW-DF2": {"bonded": "it lies clear of the slab", "bonded_on_the_clean_face": "N to 1 Ir; O to 1 Ir", "bonds_to_the_slab_Å": "none, and the nearest contact is 4.82 Å", "own_bonds_Å": {"N1–N2": 1.14, "N2–O3": 1.19}, "bader_charge_e": -0.01, "bader_charges_e": {"N1": 0.12, "N2": 0.22, "O3": -0.35}, "work_function_eV": {"the_layer_alone": 6.01, "with_it": 6.0}, "wavenumbers_cm-1": "21 36 44 52 66 581 582 1294 2266", "to_the_nearest_spectators_Å": ["O3–Cl(l) 3.34", "N2–Cl(l) 3.41", "N1–Cl(l) 3.43"], "structure_Å": "N1 0.00 0.00 4.80; N2 -1.13 0.01 4.78; O3 -2.32 0.01 4.75; Cl(l) -3.85 -0.55 1.83; Cl(l) -1.12 2.36 2.32; Cl(l) 1.62 -0.55 1.83"}, "notes": ["N2O* is bound differently on the clean face (N to 1 Ir; O to 1 Ir), so the two faces' values are of unlike states."], "run_times": ["a search for a fragment's layers with the learned potential PET-MAD (112 atoms): 2,053 s on 16 vCPUs (AMD EPYC).", "anneals by molecular dynamics, and relaxations with a learned potential, and not DFT (104 atoms): 101 s on one shared H100.", "relaxations with a learned potential, and not DFT, 2 runs (104 to 107 atoms): 1 s each on one shared H100.", "rev-vdW-DF2 relaxation of a slab in our DFT code, 10 runs (104 to 107 atoms): 65 to 363 s each on 16 vCPUs (AMD EPYC, Intel Xeon).", "rev-vdW-DF2 single point on a slab in our DFT code, with a search for lower electronic states, 5 runs (104 to 107 atoms): 75 to 1,626 s each on 16 vCPUs (AMD EPYC, Intel Xeon).", "a search for a fragment's poses with the learned potential PET-MAD (99 atoms): 608 s on 16 vCPUs (AMD EPYC).", "a search for a fragment's poses among spectators with the learned potential PET-MAD (107 atoms): 757 s on 16 vCPUs (AMD EPYC).", "r²SCAN+rVV10 single point on a slab in our DFT code, with a search for lower electronic states, 3 runs (104 to 107 atoms): 244 to 367 s each on 16 vCPUs (AMD EPYC, Intel Xeon).", "optB88-vdW single point on a slab in our DFT code, with a search for lower electronic states, 3 runs (104 to 107 atoms): 100 to 238 s each on 16 vCPUs (AMD EPYC).", "RPBE single point on a slab in our DFT code, with a search for lower electronic states, 3 runs (104 to 107 atoms): 60 to 67 s each on 16 vCPUs (AMD EPYC).", "rev-vdW-DF2 force constants of an adsorbate by finite differences in our DFT code (107 atoms): 537 s on 16 vCPUs (AMD EPYC).", "rev-vdW-DF2 relaxation with a molecule's height held in our DFT code, with the learned potential PET-MAD choosing the steps, 2 runs (107 atoms): 221 to 302 s each on 16 vCPUs (Intel Xeon)."]}